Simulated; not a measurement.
{"fragment": "SiIOC(CH3)(CHC(CH3)(O))", "formula": "SiC5H7O2I", "face": "ScSi(010)", "about": "Part of a network of reactions for the thermal atomic layer deposition of ScSi on itself. The slab was cut from the crystal at rev-vdW-DF2's lattice (a = 3.975, b = 9.870, c = 3.658 Å), and is 7.6 Å thick, with its lowest 50% of atoms held and Sc and Si outermost. In rev-vdW-DF2 it had the lowest surface energy of 26 endings of 9 low-index faces that aren't polar, each in its smallest cell, at chemical potentials midway between those of the film's equilibria with its two neighbouring solids. In rev-vdW-DF2's tests of this slab with Cl, CO and an adatom, a finer k-mesh than the energies' moved an energy of adsorption by up to 0.01 eV (0.6%), a wider cell (where the site was the same) by 0.007 eV (0.3%), and more held layers by 0.02 eV (1.1%), where the percentages are of those energies' mean size. Its low work function can bring the program's warning of density in the vacuum, but 7.5 Å more vacuum moved the energies of HN(CH₃)₂, CH₃ and Br by at most 0.001 eV (0.1% of their binding).", "method": "Plane-wave PAW DFT. rev-vdW-DF2 made the structures and vibrations, from starts that learned potentials proposed, and r²SCAN+rVV10, optB88-vdW and RPBE are single points on those structures. optB88-vdW is close kin to rev-vdW-DF2, so their agreement shows little, and RPBE has no dispersion, so it binds large fragments too weakly. A star marks what is adsorbed. Each fragment is alone in its cell on a clean face, where a film that grows is crowded and rough. Energies are electronic, with no zero-point energy unless they say so. The slab is Sc32Si32, with its lowest 32 atoms held, in a cell of 1.16 nm² by 25 Å, with a dipole correction. Its k-mesh is 2×2 shifted for structures and 3×3 for energies, which are extrapolated from a Gaussian smearing of 0.2 eV. Each energy had a search for lower electronic states. rev-vdW-DF2's also tested for a magnet, and the other methods have spin only where it found one. Free molecules and solids were relaxed in rev-vdW-DF2 too, in cells and meshes of their own, and each method has one cutoff for them and the slab. Atoms count as bonded within 1.22 times the sum of their covalent radii plus 0.1 Å, and hollows of different stacking aren't told apart. Wavenumbers are with the slab held still, so by the reduced mass the stretch of a bond to one of its atoms is too low, by up to about half where that atom is much the lighter.", "search": "The learned potential PET-MAD relaxed 112 starts, which were made by docking it at random sites. It then tried 96 changes to the lowest. Another learned potential relaxed 144 more starts. DFT relaxed 5 of the proposed structures.", "known_errors": ["Against 9 binding energies of H, O and small molecules on Ru, Rh and Ir, derived from measurements, the mean absolute error was 0.33 eV (29% of the mean size) in rev-vdW-DF2, 0.49 (43%) in r²SCAN+rVV10, 0.33 (29%) in optB88-vdW and 0.29 (25%) in RPBE. In rev-vdW-DF2, all of them were too strong. RPBE's error is mostly that of NH₃ and two alkanes, which it binds too weakly or not at all. In rev-vdW-DF2, 7 differences between them of over 0.2 eV (0.61 on average) were 25% off, and 100% had the right sign. So rev-vdW-DF2 missed our pass mark (0.2 eV and 25%, with differences under 50% off and 85% right in sign). Trends between faces are barely tested. No measured case had a halogen, a precursor or a large ligand, or was on Mo or a compound.", "A random 75 early fragments were searched again, about three times as hard and from another seed. In rev-vdW-DF2 that found a state over 0.1 eV lower (3% of a mean formation energy) in 6 of them, by at most 0.8 eV. The larger ones among them had had about 50 to 65 starts on PET-MAD, where later ones have 112."], "first_starts_that_became_something_else_on_PET-MAD": {"SiOC(CH3)(CHC(CH3)(O))* + I*": 70, "acac* + I* + Si*": 11, "cyclo[C(CH3)CHC(CH3)OSiO]* + I*": 9, "cyclo[C(CH3)(O)CHC(CH3)OSi]* + I*": 5, "others": 14}, "formation_energy_eV": {"reaction": "5 CH4(g) + 2 H2O(g) + SiH4(g) + HI(g) → SiIOC(CH3)(CHC(CH3)(O))* + 11 H2(g)", "rev-vdW-DF2": 0.57, "r²SCAN+rVV10": 1.21, "optB88-vdW": 0.24, "RPBE": 3.55, "range": "3.31 eV, 238% of their mean size (0.97 eV without RPBE)", "signs": "agree"}, "in_rev-vdW-DF2": {"bonded": "C to 1 Sc (×2); O to 1 Sc (×2); C to 2 Sc; Si to 3 Sc and 1 Si; I to 1 Sc", "bonds_to_the_slab_Å": {"C5–Sc(s)": [2.81], "O6–Sc(s)": [2.01], "C7–Sc(s)": [2.44], "C9–Sc(s)": [2.43, 2.73], "O14–Sc(s)": [2.37], "Si15–Si(s)": [2.47], "Si15–Sc(s)": [2.6, 3.09, 3.28], "I16–Sc(s)": [2.92]}, "own_bonds_Å": {"C1–C5": 1.5, "C5–O6": 1.32, "C5–C7": 1.39, "C7–C9": 1.47, "C9–C10": 1.52, "C9–O14": 1.46, "O14–Si15": 1.72, "Si15–I16": 2.8}, "bader_charge_e": -1.92, "bader_charges_e": {"C1": 0.02, "C5": 0.6, "O6": -1.22, "C7": -0.22, "C9": 0.11, "C10": -0.01, "O14": -1.34, "Si15": 0.62, "I16": -0.54}, "work_function_eV": {"clean": 2.93, "with_it": 3.58}, "d_band_centre_of_the_bonded_atoms_when_clean_eV": 1.38, "largest_move_of_a_slab_atom_Å": 0.36, "wavenumbers_cm-1": "39 46 87 89 106 113 126 176 185 190 202 241 257 268 290 307 349 397 425 466 547 582 665 738 804 898 953 987 998 1000 1056 1172 1185 1321 1339 1342 1393 1410 1421 1454 1494 2739 2920 2921 2971 2997 3022 3052", "poses_and_their_eV_above_it_on_the_structures_mesh": [["C to 1 Sc (×2); O to 1 Sc (×2); C to 2 Sc; Si to 3 Sc and 1 Si; I to 1 Sc", 0.0], ["O to 1 Sc (×2); C to 1 Sc (×2); C to 2 Sc; Si to 4 Sc and 1 Si; I to 1 Sc", 0.08], ["C to 1 Sc (×4); O to 2 Sc; Si to 2 Sc and 1 Si; I to 1 Sc", 0.62], ["C to 1 Sc (×3); H to 1 Sc; O to 1 Sc (×2); Si to 1 Sc; I to 1 Sc", 0.75]], "structure_Å": "C1 0.00 0.00 3.31; H2 0.89 -0.25 2.72; H3 0.35 0.51 4.23; H4 -0.52 -0.92 3.61; C5 -0.89 0.94 2.54; O6 -0.28 2.00 2.02; C7 -2.26 0.72 2.49; H8 -2.62 -0.19 2.99; C9 -3.30 1.64 2.01; C10 -3.18 3.06 2.54; H11 -3.43 3.08 3.62; H12 -2.16 3.43 2.40; H13 -3.90 3.78 2.07; O14 -4.66 1.23 2.29; Si15 -5.57 -0.13 1.75; I16 -4.49 -2.39 3.02; Sc(s) -2.08 0.07 0.15; Sc(s) 0.37 2.59 0.22; Sc(s) -4.79 2.46 0.27; Si(s) -4.72 -0.13 -0.57; Sc(s) -7.50 -0.11 0.01; Sc(s) -4.51 -2.78 0.13"}, "doubts": ["Some of these results are doubtful; see the notes after them."], "notes_on_the_results": {"doubts": ["In DFT 1 of its 5 starts didn't stay whole, and the lowest of those became SiOC(CH3)(CHC(CH3)(O))* + I*, so this minimum may be a high and short-lived one, whose energy is no guide to how strongly the face binds it."]}, "run_times": ["a search for a fragment's poses with the learned potential PET-MAD (80 atoms): 889 s on 16 vCPUs (AMD EPYC).", "relaxations with a learned potential, and not DFT (80 atoms): 23 s on one shared H100.", "rev-vdW-DF2 relaxation of a slab, 6 runs (64 to 80 atoms): 66 to 546 s each on 16 vCPUs (AMD EPYC, Intel Xeon).", "rev-vdW-DF2 single point on a slab, with a search for lower electronic states, 4 runs (64 to 80 atoms): 26 to 314 s each on 16 vCPUs (AMD EPYC, Intel Xeon).", "r²SCAN+rVV10 single point on a slab, with a search for lower electronic states, 2 runs (64 to 80 atoms): 99 to 160 s each on 16 vCPUs (AMD EPYC).", "optB88-vdW single point on a slab, with a search for lower electronic states, 2 runs (64 to 80 atoms): 34 to 80 s each on 16 vCPUs (AMD EPYC).", "RPBE single point on a slab, with a search for lower electronic states, 2 runs (64 to 80 atoms): 48 to 64 s each on 16 vCPUs (AMD EPYC, Intel Xeon).", "rev-vdW-DF2 force constants of an adsorbate by finite differences in the DFT code, 3 runs (80 atoms): 498 to 613 s each on 16 vCPUs (AMD EPYC)."]}